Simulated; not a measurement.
{"material": "amorphous Si₀.₉Hf₀.₁O₂ on Ge", "family": "amorphous insulators on silicon, germanium and other cubic channels", "design": {"channel": "Ge", "host": "Si", "guest": "Hf", "share": 0.1, "nitrogen": 0}, "what": "one periodic stack of amorphous Si₀.₉Hf₀.₁O₂ and Ge(001), with two interfaces", "formula": "Hf5Ge88O110Si42", "method": "A stack is periodic, with two abrupt interfaces on Ge(001), and has no native oxide, interlayer, hydrogen or fixed charge. The insulator has just enough extra anions to take the electrons of the faces' cut bonds. The insulator was melted and quenched between the faces by the learned potential PET-MAD, with every mass set to 25 u, under restraints that keep the channel whole, its back bonds free of anions, the anions apart and the film unpolarised. Then r²SCAN relaxed it for up to about eight steps at one k-point, with the channel's inner planes held, and lined up the two sides by the potentials at their atoms. The insulator's edges are medians over 6 cells of the glass alone, which PET-MAD quenched and r²SCAN relaxed. They are from PBE0 with 1/ε∞ of exact exchange, in one snapshot of PET-MAD's zero-point and 300 K vibrations. The channel's edges are HSE06's at r²SCAN's lattice, with the valence edge raised as spin–orbit coupling raises r²SCAN's. The code is our DFT code, but for the channel's lattice and spin–orbit shift and the glass's ε∞, which are VASP's.", "check_against_measurements": {"summary": "This method failed its check, against internal photoemission from one group on 12 channels and photoemission from seven groups on silicon. Between channels, a change in the insulator's conduction edge over the channel's valence edge was 0.68 eV off (root mean square), where 0.5 was allowed and predicting no change gives 0.70. A change of insulator was 0.69 eV off for electrons, against 0.64, and 0.87 for holes, against 0.92. Without silica, both were about twice as far off as predicting no change. Against internal photoemission, the conduction edges of insulators other than silica lay 0.5 eV too low on silicon, on average, and 0.5 eV too high on germanium. Barriers for holes were 0.7 eV too high on average, and Al₂O₃'s and HfO₂'s on silicon 0.9 to 2.3 eV too high. Nine of the alloy channels weren't compared, SiGe among them. The channel's gap, which the barrier for electrons subtracts, is unchecked, as are the density, the permittivity and the bonds.", "properties": {}}, "caveats": ["The potential feels no long-range field, and it sets where the ions near the interface end up, and so the interface's dipole. Melting eight pairs again in r²SCAN moved their mean barriers by up to 0.7 eV, and the standard errors leave that out.", "A stack has a gap if r²SCAN gives it over 0.3 eV at its one k-point. The others are averaged in, and the mean is unsound if they are the majority.", "By our own rule, a cell is partly crystallised if its cations' strongest Bragg peak is over half a perfect crystal's. Glassy ones have 0.15 to 0.4 of it, and some lie between.", "The hybrid's gaps of these glasses can miss those of real films by about 2 eV either way. Silica's is 9.9 eV against a measured 8.9 (Afanas'ev and Stesmans, 2000)."], "this_stack": {"electron_barrier_ev": 5.256, "hole_barrier_ev": 3.257, "r2scan_gap_at_one_k_point_ev": 0.104}, "mean_of_all_stacks": {"electron_barrier_ev": 4.403, "hole_barrier_ev": 4.111, "percent_with_a_gap": 80.0}, "partly_crystallised": false, "strongest_bragg_peak_of_the_cations": 0.176, "mean_atom_of_the_channel_faces": {"bonds_to_insulator_anions": 1.938, "bonds_to_insulator_cations": 0.0, "bonds_along_the_face": 0.125, "share_with_under_four_bonds": 0.062}, "largest_force_left_ev_angstrom": 0.076, "quench_ps": 13.8, "structure_from_learned_potential": {"lattice_angstrom": [[11.361, 0.0, 0.0], [0.0, 11.361, 0.0], [0.0, 0.0, 33.845]], "sites_fractional": [["Ge", 0.0204, 0.0218, 0.4313], ["Ge", 0.2734, 0.3597, 0.4341], ["Ge", 0.001, 0.5272, 0.4304], ["Ge", 0.2307, 0.7294, 0.4184], ["Ge", 0.5613, 0.0337, 0.4241], ["Ge", 0.7103, 0.2159, 0.4113], ["Ge", 0.5058, 0.5036, 0.4028], ["Ge", 0.7018, 0.7204, 0.4138], ["Ge", 0.1183, 0.3883, 0.3833], ["Ge", 0.384, 0.1171, 0.3888], ["Ge", 0.1203, 0.8819, 0.3831], ["Ge", 0.3684, 0.6335, 0.3721], ["Ge", 0.6227, 0.3617, 0.3677], ["Ge", 0.8816, 0.121, 0.382], ["Ge", 0.6226, 0.8836, 0.3752], ["Ge", 0.8683, 0.624, 0.3811], ["Ge", 0.0028, 0.2506, 0.3394], ["Ge", 0.2498, 0.0015, 0.3405], ["Ge", 0.9973, 0.7524, 0.3391], ["Ge", 0.2432, 0.4998, 0.3354], ["Ge", 0.4849, 0.2392, 0.3348], ["Ge", 0.7589, 0.0007, 0.336], ["Ge", 0.499, 0.7568, 0.3339], ["Ge", 0.7546, 0.4992, 0.3352], ["Ge", 0.125, 0.125, 0.2937], ["Ge", 0.375, 0.375, 0.2937], ["Ge", 0.125, 0.625, 0.2937], ["Ge", 0.375, 0.875, 0.2937], ["Ge", 0.625, 0.125, 0.2937], ["Ge", 0.875, 0.375, 0.2937], ["Ge", 0.625, 0.625, 0.2937], ["Ge", 0.875, 0.875, 0.2937], ["Ge", 0.0, 0.0, 0.2518], ["Ge", 0.25, 0.25, 0.2518], ["Ge", 0.0, 0.5, 0.2518], ["Ge", 0.25, 0.75, 0.2518], ["Ge", 0.5, 0.0, 0.2518], ["Ge", 0.75, 0.25, 0.2518], ["Ge", 0.5, 0.5, 0.2518], ["Ge", 0.75, 0.75, 0.2518], ["Ge", 0.125, 0.375, 0.2098], ["Ge", 0.375, 0.125, 0.2098], ["Ge", 0.125, 0.875, 0.2098], ["Ge", 0.375, 0.625, 0.2098], ["Ge", 0.625, 0.375, 0.2098], ["Ge", 0.875, 0.125, 0.2098], ["Ge", 0.625, 0.875, 0.2098], ["Ge", 0.875, 0.625, 0.2098], ["Ge", 0.0, 0.25, 0.1678], ["Ge", 0.25, 0.0, 0.1678], ["Ge", 0.0, 0.75, 0.1678], ["Ge", 0.25, 0.5, 0.1678], ["Ge", 0.5, 0.25, 0.1678], ["Ge", 0.75, 0.0, 0.1678], ["Ge", 0.5, 0.75, 0.1678], ["Ge", 0.75, 0.5, 0.1678], ["Ge", 0.125, 0.125, 0.1259], ["Ge", 0.375, 0.375, 0.1259], ["Ge", 0.125, 0.625, 0.1259], ["Ge", 0.375, 0.875, 0.1259], ["Ge", 0.625, 0.125, 0.1259], ["Ge", 0.875, 0.375, 0.1259], ["Ge", 0.625, 0.625, 0.1259], ["Ge", 0.875, 0.875, 0.1259], ["Ge", 0.0047, 0.9964, 0.085], ["Ge", 0.2445, 0.2565, 0.0832], ["Ge", 0.9995, 0.4982, 0.0824], ["Ge", 0.254, 0.7504, 0.083], ["Ge", 0.5032, 0.0007, 0.0854], ["Ge", 0.7531, 0.252, 0.0822], ["Ge", 0.5161, 0.49, 0.081], ["Ge", 0.7533, 0.7479, 0.0856], ["Ge", 0.1102, 0.3671, 0.0379], ["Ge", 0.3921, 0.1443, 0.0454], ["Ge", 0.1264, 0.8735, 0.0411], ["Ge", 0.3965, 0.6315, 0.0443], ["Ge", 0.6493, 0.3743, 0.032], ["Ge", 0.8724, 0.1145, 0.0439], ["Ge", 0.596, 0.8413, 0.0475], ["Ge", 0.8768, 0.6275, 0.0417], ["Ge", 0.011, 0.1984, 0.9951], ["Ge", 0.252, 0.026, 0.0098], ["Ge", 0.9709, 0.7776, 0.0005], ["Ge", 0.2527, 0.5086, 0.0118], ["Ge", 0.5417, 0.2164, 0.9937], ["Ge", 0.7517, 0.9558, 0.0165], ["Ge", 0.4929, 0.6889, 0.9807], ["Ge", 0.7516, 0.54, 0.9888], ["Si", 0.0718, 0.2339, 0.7516], ["O", 0.3182, 0.3954, 0.6553], ["O", 0.6525, 0.8329, 0.5304], ["Si", 0.8756, 0.5202, 0.5184], ["O", 0.7684, 0.3303, 0.4431], ["O", 0.9903, 0.1533, 0.7811], ["O", 0.7349, 0.8947, 0.5997], ["Si", 0.5245, 0.51, 0.5189], ["O", 0.5495, 0.7687, 0.7187], ["O", 0.1976, 0.3299, 0.9207], ["O", 0.9224, 0.5271, 0.5637], ["Si", 0.6227, 0.379, 0.5927], ["O", 0.7266, 0.3186, 0.8882], ["O", 0.5623, 0.948, 0.7642], ["O", 0.4367, 0.6708, 0.7937], ["Si", 0.4915, 0.9682, 0.9548], ["O", 0.6033, 0.1398, 0.7], ["O", 0.8447, 0.7439, 0.8886], ["Si", 0.3454, 0.2715, 0.7583], ["O", 0.0829, 0.8062, 0.5079], ["Si", 0.1501, 0.6811, 0.9497], ["Si", 0.5921, 0.3255, 0.9045], ["O", 0.3591, 0.4823, 0.891], ["Si", 0.8579, 0.65, 0.6779], ["Si", 0.1145, 0.0424, 0.5878], ["O", 0.3239, 0.4517, 0.9688], ["O", 0.477, 0.8406, 0.8471], ["O", 0.7178, 0.3467, 0.8101], ["O", 0.283, 0.2102, 0.8611], ["O", 0.2209, 0.7317, 0.8056], ["O", 0.2829, 0.7584, 0.4663], ["O", 0.8053, 0.5689, 0.9411], ["O", 0.5164, 0.9826, 0.9086], ["Si", 0.5294, 0.7223, 0.8254], ["O", 0.5318, 0.3588, 0.6282], ["O", 0.6091, 0.7501, 0.6451], ["O", 0.4495, 0.9101, 0.5757], ["O", 0.3794, 0.3936, 0.7375], ["Si", 0.4648, 0.1132, 0.6956], ["O", 0.1778, 0.6408, 0.9951], ["O", 0.0156, 0.7735, 0.7761], ["Si", 0.2359, 0.2637, 0.5618], ["Si", 0.3238, 0.8512, 0.5882], ["O", 0.9363, 0.968, 0.8951], ["O", 0.3542, 0.2713, 0.588], ["O", 0.0663, 0.1696, 0.8825], ["O", 0.3403, 0.9859, 0.9591], ["Si", 0.7709, 0.3983, 0.8499], ["Si", 0.5975, 0.6772, 0.6864], ["O", 0.3855, 0.4885, 0.5177], ["O", 0.1574, 0.1413, 0.9959], ["O", 0.5159, 0.8411, 0.9725], ["Si", 0.2464, 0.9257, 0.9243], ["O", 0.0758, 0.1699, 0.7082], ["Si", 0.0184, 0.4757, 0.8487], ["O", 0.501, 0.1012, 0.5326], ["O", 0.7196, 0.7749, 0.4616], ["O", 0.3199, 0.2048, 0.4419], ["Si", 0.4147, 0.2109, 0.8426], ["O", 0.5301, 0.6225, 0.8604], ["O", 0.9686, 0.5227, 0.4818], ["Si", 0.7095, 0.3438, 0.4867], ["Si", 0.2631, 0.456, 0.925], ["O", 0.023, 0.8987, 0.7101], ["O", 0.7489, 0.4284, 0.6066], ["O", 0.9014, 0.5561, 0.6443], ["Si", 0.2117, 0.7457, 0.5084], ["O", 0.3044, 0.0057, 0.4864], ["Si", 0.9942, 0.9149, 0.5163], ["Hf", 0.8501, 0.2662, 0.777], ["Si", 0.2449, 0.1293, 0.4781], ["O", 0.2058, 0.2595, 0.7661], ["O", 0.6363, 0.6437, 0.9922], ["O", 0.8072, 0.3947, 0.5162], ["O", 0.6412, 0.253, 0.5712], ["O", 0.0172, 0.7326, 0.9526], ["O", 0.7815, 0.6257, 0.5135], ["O", 0.3078, 0.7463, 0.6166], ["O", 0.8221, 0.0719, 0.6877], ["O", 0.1731, 0.5675, 0.9229], ["O", 0.0544, 0.0114, 0.5445], ["Si", 0.3197, 0.7175, 0.7706], ["O", 0.2316, 0.9642, 0.5921], ["Si", 0.7342, 0.1403, 0.7179], ["O", 0.9559, 0.1439, 0.9492], ["O", 0.0373, 0.7982, 0.8515], ["O", 0.1211, 0.6257, 0.4307], ["O", 0.9554, 0.672, 0.7111], ["O", 0.9718, 0.5403, 0.8889], ["O", 0.6026, 0.6045, 0.426], ["Si", 0.0816, 0.7204, 0.8133], ["O", 0.5721, 0.4628, 0.916], ["O", 0.1944, 0.3986, 0.5529], ["O", 0.5401, 0.9538, 0.467], ["Si", 0.6303, 0.1528, 0.5383], ["O", 0.4134, 0.2706, 0.8004], ["O", 0.4561, 0.0741, 0.8406], ["O", 0.5709, 0.4771, 0.5623], ["O", 0.5669, 0.0571, 0.9829], ["O", 0.2349, 0.7896, 0.9362], ["O", 0.4479, 0.9716, 0.6954], ["O", 0.8303, 0.9093, 0.8313], ["O", 0.7545, 0.0901, 0.7638], ["O", 0.4507, 0.6526, 0.9328], ["O", 0.1294, 0.998, 0.9318], ["Si", 0.4797, 0.5579, 0.8983], ["O", 0.9122, 0.383, 0.8379], ["O", 0.3912, 0.1615, 0.733], ["O", 0.8761, 0.8692, 0.5378], ["Si", 0.9548, 0.7984, 0.7344], ["Si", 0.2439, 0.4797, 0.5174], ["Hf", 0.7245, 0.9076, 0.7835], ["Si", 0.8439, 0.6028, 0.8961], ["O", 0.8402, 0.7759, 0.6546], ["O", 0.9897, 0.3519, 0.7539], ["Si", 0.6775, 0.7163, 0.5031], ["O", 0.2522, 0.2075, 0.5175], ["O", 0.7273, 0.6193, 0.6953], ["O", 0.3046, 0.9474, 0.8824], ["O", 0.5531, 0.6464, 0.5074], ["O", 0.9499, 0.9635, 0.473], ["Si", 0.4006, 0.3009, 0.6327], ["O", 0.1287, 0.3864, 0.8528], ["Si", 0.75, 0.9152, 0.5534], ["O", 0.6533, 0.7575, 0.8075], ["O", 0.7281, 0.0514, 0.5451], ["O", 0.6709, 0.2111, 0.4965], ["O", 0.7784, 0.274, 0.7245], ["Si", 0.9097, 0.855, 0.8655], ["O", 0.5049, 0.5711, 0.6838], ["O", 0.353, 0.8457, 0.7525], ["O", 0.8573, 0.8801, 0.9875], ["O", 0.0486, 0.5809, 0.8187], ["O", 0.5943, 0.4272, 0.4874], ["Hf", 0.9894, 0.0434, 0.6815], ["O", 0.8204, 0.839, 0.7424], ["O", 0.5039, 0.2818, 0.8708], ["Si", 0.0175, 0.0704, 0.913], ["O", 0.2029, 0.4163, 0.476], ["Hf", 0.443, 0.9448, 0.5179], ["O", 0.3013, 0.8147, 0.5375], ["Si", 0.7323, 0.773, 0.6233], ["Si", 0.1661, 0.2707, 0.8776], ["Si", 0.4412, 0.9594, 0.8675], ["O", 0.4124, 0.4254, 0.4356], ["Si", 0.4775, 0.8857, 0.7327], ["O", 0.2825, 0.6295, 0.7353], ["Hf", 0.3535, 0.5119, 0.6983], ["O", 0.5597, 0.2496, 0.9434], ["O", 0.414, 0.1769, 0.6563], ["O", 0.1421, 0.1835, 0.5849], ["O", 0.7594, 0.5354, 0.8641], ["Si", 0.8348, 0.5411, 0.6022], ["O", 0.1169, 0.1221, 0.456], ["O", 0.7579, 0.6605, 0.5944], ["O", 0.0281, 0.0263, 0.6248], ["O", 0.1911, 0.6104, 0.5208]]}, "structure_after_r2scan": {"lattice_angstrom": [[11.361, 0.0, 0.0], [0.0, 11.361, 0.0], [0.0, 0.0, 33.845]], "sites_fractional": [["Ge", 0.016, 0.0145, 0.4294], ["Ge", 0.2723, 0.3513, 0.4311], ["Ge", 0.0024, 0.5213, 0.4293], ["Ge", 0.2287, 0.7251, 0.4172], ["Ge", 0.5635, 0.0315, 0.4234], ["Ge", 0.7103, 0.2113, 0.4099], ["Ge", 0.5053, 0.4971, 0.4016], ["Ge", 0.7009, 0.7149, 0.4126], ["Ge", 0.1172, 0.3844, 0.3815], ["Ge", 0.387, 0.1097, 0.3873], ["Ge", 0.1213, 0.8787, 0.3823], ["Ge", 0.368, 0.6291, 0.3721], ["Ge", 0.6226, 0.3573, 0.3667], ["Ge", 0.8812, 0.117, 0.3813], ["Ge", 0.6216, 0.88, 0.3748], ["Ge", 0.8678, 0.6188, 0.3808], ["Ge", 0.0003, 0.2478, 0.3381], ["Ge", 0.2489, 0.0012, 0.3394], ["Ge", 0.9963, 0.7493, 0.3385], ["Ge", 0.2423, 0.4985, 0.3345], ["Ge", 0.4828, 0.2365, 0.3339], ["Ge", 0.7564, 0.9985, 0.3353], ["Ge", 0.4976, 0.7549, 0.3337], ["Ge", 0.7527, 0.4971, 0.3345], ["Ge", 0.125, 0.125, 0.2937], ["Ge", 0.375, 0.375, 0.2937], ["Ge", 0.125, 0.625, 0.2937], ["Ge", 0.375, 0.875, 0.2937], ["Ge", 0.625, 0.125, 0.2937], ["Ge", 0.875, 0.375, 0.2937], ["Ge", 0.625, 0.625, 0.2937], ["Ge", 0.875, 0.875, 0.2937], ["Ge", 0.0, 0.0, 0.2518], ["Ge", 0.25, 0.25, 0.2518], ["Ge", 0.0, 0.5, 0.2518], ["Ge", 0.25, 0.75, 0.2518], ["Ge", 0.5, 0.0, 0.2518], ["Ge", 0.75, 0.25, 0.2518], ["Ge", 0.5, 0.5, 0.2518], ["Ge", 0.75, 0.75, 0.2518], ["Ge", 0.125, 0.375, 0.2098], ["Ge", 0.375, 0.125, 0.2098], ["Ge", 0.125, 0.875, 0.2098], ["Ge", 0.375, 0.625, 0.2098], ["Ge", 0.625, 0.375, 0.2098], ["Ge", 0.875, 0.125, 0.2098], ["Ge", 0.625, 0.875, 0.2098], ["Ge", 0.875, 0.625, 0.2098], ["Ge", 0.0, 0.25, 0.1678], ["Ge", 0.25, 0.0, 0.1678], ["Ge", 0.0, 0.75, 0.1678], ["Ge", 0.25, 0.5, 0.1678], ["Ge", 0.5, 0.25, 0.1678], ["Ge", 0.75, 0.0, 0.1678], ["Ge", 0.5, 0.75, 0.1678], ["Ge", 0.75, 0.5, 0.1678], ["Ge", 0.125, 0.125, 0.1259], ["Ge", 0.375, 0.375, 0.1259], ["Ge", 0.125, 0.625, 0.1259], ["Ge", 0.375, 0.875, 0.1259], ["Ge", 0.625, 0.125, 0.1259], ["Ge", 0.875, 0.375, 0.1259], ["Ge", 0.625, 0.625, 0.1259], ["Ge", 0.875, 0.875, 0.1259], ["Ge", 0.0043, 0.9957, 0.0846], ["Ge", 0.2424, 0.2554, 0.083], ["Ge", 0.9985, 0.4965, 0.0826], ["Ge", 0.2539, 0.7485, 0.0828], ["Ge", 0.503, 0.0011, 0.0849], ["Ge", 0.7525, 0.2519, 0.0823], ["Ge", 0.5157, 0.4879, 0.0815], ["Ge", 0.7518, 0.7495, 0.0851], ["Ge", 0.1022, 0.3599, 0.0376], ["Ge", 0.3821, 0.1364, 0.0446], ["Ge", 0.122, 0.8672, 0.0404], ["Ge", 0.3911, 0.6214, 0.0442], ["Ge", 0.6412, 0.3672, 0.0311], ["Ge", 0.8635, 0.1074, 0.0441], ["Ge", 0.5831, 0.8336, 0.0471], ["Ge", 0.8694, 0.6212, 0.0422], ["Ge", 0.9988, 0.1865, 0.9941], ["Ge", 0.2393, 0.0225, 0.0091], ["Ge", 0.9645, 0.769, 0.0017], ["Ge", 0.245, 0.4986, 0.0123], ["Ge", 0.5282, 0.2071, 0.9926], ["Ge", 0.7464, 0.9412, 0.0196], ["Ge", 0.4802, 0.6767, 0.9799], ["Ge", 0.7398, 0.5384, 0.9891], ["Si", 0.0551, 0.2125, 0.7518], ["O", 0.3055, 0.3806, 0.653], ["O", 0.6433, 0.8208, 0.5285], ["Si", 0.8713, 0.5096, 0.5171], ["O", 0.7652, 0.3246, 0.442], ["O", 0.9693, 0.1385, 0.7817], ["O", 0.7217, 0.8781, 0.5983], ["Si", 0.519, 0.4992, 0.5168], ["O", 0.5356, 0.7554, 0.7153], ["O", 0.1836, 0.32, 0.9208], ["O", 0.9165, 0.5166, 0.5626], ["Si", 0.6117, 0.3683, 0.5905], ["O", 0.7126, 0.3073, 0.8861], ["O", 0.5419, 0.9328, 0.7619], ["O", 0.416, 0.6559, 0.7913], ["Si", 0.4697, 0.9559, 0.9555], ["O", 0.5898, 0.1224, 0.6974], ["O", 0.8306, 0.732, 0.8896], ["Si", 0.3284, 0.2504, 0.7576], ["O", 0.0741, 0.7975, 0.5049], ["Si", 0.1391, 0.6705, 0.951], ["Si", 0.5794, 0.3157, 0.903], ["O", 0.3438, 0.4727, 0.8909], ["Si", 0.8381, 0.632, 0.6769], ["Si", 0.1045, 0.0374, 0.5848], ["O", 0.3141, 0.4423, 0.9686], ["O", 0.4513, 0.8246, 0.8451], ["O", 0.7044, 0.3394, 0.8082], ["O", 0.2685, 0.1981, 0.8616], ["O", 0.2017, 0.7231, 0.8028], ["O", 0.2801, 0.7517, 0.4653], ["O", 0.799, 0.5498, 0.9415], ["O", 0.4971, 0.9544, 0.9093], ["Si", 0.5081, 0.7084, 0.8231], ["O", 0.5208, 0.3466, 0.6259], ["O", 0.5911, 0.7265, 0.6416], ["O", 0.4433, 0.9041, 0.5728], ["O", 0.3566, 0.3754, 0.7375], ["Si", 0.451, 0.0981, 0.693], ["O", 0.17, 0.6316, 0.9962], ["O", 0.9927, 0.7606, 0.775], ["Si", 0.2282, 0.2551, 0.5582], ["Si", 0.3151, 0.8507, 0.5858], ["O", 0.9177, 0.9578, 0.8934], ["O", 0.3445, 0.26, 0.5853], ["O", 0.0522, 0.1584, 0.8831], ["O", 0.3197, 0.9825, 0.9584], ["Si", 0.7578, 0.3884, 0.8482], ["Si", 0.5781, 0.6585, 0.6839], ["O", 0.3804, 0.478, 0.5133], ["O", 0.1471, 0.1367, 0.9932], ["O", 0.4792, 0.8325, 0.9773], ["Si", 0.2274, 0.9151, 0.9245], ["O", 0.0586, 0.1471, 0.7085], ["Si", 0.0051, 0.4646, 0.8478], ["O", 0.4915, 0.0939, 0.528], ["O", 0.7161, 0.7671, 0.4606], ["O", 0.3154, 0.1951, 0.4382], ["Si", 0.3996, 0.1959, 0.8427], ["O", 0.5119, 0.6089, 0.8582], ["O", 0.9647, 0.5143, 0.4803], ["Si", 0.7068, 0.3327, 0.4856], ["Si", 0.2498, 0.4456, 0.9253], ["O", 0.0032, 0.8789, 0.7073], ["O", 0.7398, 0.4145, 0.6038], ["O", 0.8877, 0.5413, 0.6432], ["Si", 0.204, 0.7396, 0.5066], ["O", 0.3005, 0.9961, 0.4819], ["Si", 0.9843, 0.9054, 0.5139], ["Hf", 0.8336, 0.2554, 0.7745], ["Si", 0.241, 0.1201, 0.4748], ["O", 0.19, 0.2325, 0.7665], ["O", 0.6307, 0.6488, 0.9878], ["O", 0.8047, 0.3835, 0.5149], ["O", 0.6287, 0.2444, 0.5678], ["O", 0.0059, 0.7206, 0.9538], ["O", 0.7763, 0.6141, 0.5114], ["O", 0.2955, 0.7486, 0.6151], ["O", 0.8103, 0.0568, 0.6862], ["O", 0.1596, 0.5565, 0.9243], ["O", 0.0451, 0.0018, 0.5419], ["Si", 0.2997, 0.7032, 0.7678], ["O", 0.2266, 0.9666, 0.5882], ["Si", 0.7199, 0.1245, 0.7159], ["O", 0.9392, 0.1304, 0.9491], ["O", 0.0186, 0.7864, 0.8499], ["O", 0.1086, 0.6333, 0.4288], ["O", 0.9316, 0.6541, 0.7113], ["O", 0.9603, 0.5295, 0.8882], ["O", 0.6055, 0.5956, 0.4244], ["Si", 0.0632, 0.7096, 0.8115], ["O", 0.5578, 0.4527, 0.9146], ["O", 0.1886, 0.39, 0.5487], ["O", 0.5396, 0.9477, 0.465], ["Si", 0.6214, 0.1423, 0.5356], ["O", 0.3986, 0.2483, 0.7994], ["O", 0.4427, 0.0594, 0.8429], ["O", 0.5605, 0.4684, 0.5607], ["O", 0.5442, 0.0486, 0.9817], ["O", 0.2231, 0.7799, 0.938], ["O", 0.4317, 0.9569, 0.6922], ["O", 0.8089, 0.8932, 0.8305], ["O", 0.7366, 0.0757, 0.7619], ["O", 0.441, 0.645, 0.9314], ["O", 0.1079, 0.9822, 0.932], ["Si", 0.4652, 0.5474, 0.897], ["O", 0.8989, 0.3722, 0.8372], ["O", 0.3777, 0.1459, 0.7306], ["O", 0.866, 0.8604, 0.5357], ["Si", 0.9328, 0.7828, 0.733], ["Si", 0.239, 0.4726, 0.5139], ["Hf", 0.7044, 0.8949, 0.7819], ["Si", 0.8322, 0.5902, 0.8961], ["O", 0.8197, 0.7585, 0.6541], ["O", 0.9778, 0.3343, 0.7522], ["Si", 0.6725, 0.7051, 0.5013], ["O", 0.2492, 0.1994, 0.5138], ["O", 0.707, 0.5985, 0.6929], ["O", 0.2845, 0.9354, 0.8825], ["O", 0.5481, 0.6348, 0.5043], ["O", 0.9423, 0.9549, 0.4705], ["Si", 0.3897, 0.2881, 0.6304], ["O", 0.1147, 0.3746, 0.8524], ["Si", 0.7394, 0.9029, 0.5523], ["O", 0.632, 0.7453, 0.8058], ["O", 0.7153, 0.0391, 0.5447], ["O", 0.6702, 0.1984, 0.4942], ["O", 0.762, 0.2592, 0.7223], ["Si", 0.8914, 0.8424, 0.8644], ["O", 0.4829, 0.5542, 0.6836], ["O", 0.335, 0.8284, 0.7482], ["O", 0.8522, 0.8717, 0.9893], ["O", 0.0345, 0.5692, 0.8176], ["O", 0.5908, 0.4147, 0.4863], ["Hf", 0.9763, 0.0254, 0.6791], ["O", 0.799, 0.8254, 0.7409], ["O", 0.4874, 0.2701, 0.8706], ["Si", 0.9997, 0.0578, 0.9123], ["O", 0.1984, 0.4137, 0.4715], ["Hf", 0.4371, 0.9353, 0.5151], ["O", 0.291, 0.8102, 0.5359], ["Si", 0.7158, 0.7552, 0.6214], ["Si", 0.1518, 0.2597, 0.8778], ["Si", 0.4216, 0.9416, 0.8676], ["O", 0.4137, 0.4107, 0.4328], ["Si", 0.4604, 0.8701, 0.7294], ["O", 0.2598, 0.6127, 0.7336], ["Hf", 0.3325, 0.4929, 0.6979], ["O", 0.5558, 0.2423, 0.9433], ["O", 0.4027, 0.1636, 0.6535], ["O", 0.1287, 0.1787, 0.58], ["O", 0.747, 0.5246, 0.8639], ["Si", 0.8256, 0.5277, 0.6004], ["O", 0.1119, 0.1158, 0.4534], ["O", 0.7481, 0.6462, 0.5918], ["O", 0.0201, 0.0181, 0.6222], ["O", 0.1867, 0.6032, 0.5181]]}, "definitions": "The barrier for holes is the channel's valence edge less the insulator's, and that for electrons is the insulator's conduction edge less the channel's. By our own rule, the glass's valence edge passes over one filled level for every 20 anions, which in oxides usually puts it 0.2 to 0.7 eV under the highest, and with nitrogen can put it further. Its conduction edge passes over up to as many empty levels that are spread over fewer than ten atoms.", "run_times": ["r²SCAN and HSE06 on the channel's crystal in our DFT code (8 atoms): 44 s on 16 vCPUs (Intel Xeon).", "melt, quench and vibrations of the glass with PET-MAD, 6 runs (114 atoms): 2,569 to 2,647 s each on 4 vCPUs (AMD EPYC).", "r²SCAN relaxation of the glass in our DFT code, 6 runs (114 atoms): 123 to 323 s each on 16 vCPUs (AMD EPYC, Intel Xeon).", "levels of the glass in our DFT code, once with HSE06 and twice with dielectric-dependent PBE0, 6 runs (114 atoms): 223 to 369 s each on 16 vCPUs (AMD EPYC, Intel Xeon).", "melt and quench of the insulator on the channel with PET-MAD, 10 runs (245 atoms): 665 to 1,480 s each on 16 vCPUs (AMD EPYC, Intel Xeon).", "r²SCAN relaxation of the stack in our DFT code, 10 runs (245 atoms): 317 to 953 s each on 16 vCPUs (AMD EPYC, Intel Xeon)."]}